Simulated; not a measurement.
{"formula": "La4CoZn3", "space_group": "P4/mmm", "property": "electric field gradients and quadrupole couplings", "method": {"name": "r²SCAN", "program": "dft", "known_error": "In our tests on 74 crystals, none a known magnet or with a U, 83 quadrupole couplings lay typically 10% from the measured ones, but small ones can be far off, and in four salts with nearly degenerate d orbitals Fe's Mössbauer splittings were mostly 1.6 to 3 times too large."}, "notes": ["The gradients are for atoms at rest. Vzz is the tensor's principal value of largest size. A coupling is the size of eQVzz/h, for the isotope's tabulated quadrupole moment Q (Stone, IAEA, INDC(NDS)-0833, 2021). A site's number counts its element's sites in the structure's order.", "The gradients are those of the magnetic state, whose order, uneven filling of the orbitals or slight distortion can give a site a gradient or an asymmetry that the structure's symmetry forbids. Where it makes a site's atoms differ, the largest is given. An NQR line leaves out the hyperfine field of that order, which would split it.", "The remaining notes are on the crystal's structure and ground state.", "r²SCAN puts the magnetic metals Cr, Fe and Co too low in energy beside many of their compounds, so one that has been made can seem unstable, most of all where that element is among its competing phases.", "r²SCAN can give a metal moments that are too large, or that the real one lacks, and can choose the wrong order."], "caution": "Some of these results are doubtful; see the notes after them.", "values": {"sites": {"La1": {"Vzz_1e21_V_per_m2": 0.75, "asymmetry": 0.0, "isotope": "139La", "quadrupole_coupling_size_MHz": 3.73, "highest_NQR_line_MHz": 0.8}, "La2": {"Vzz_1e21_V_per_m2": -2.38, "asymmetry": 0.0, "isotope": "139La", "quadrupole_coupling_size_MHz": 11.8, "highest_NQR_line_MHz": 2.54}, "Co": {"Vzz_1e21_V_per_m2": -0.64, "asymmetry": 0.0, "Vzz_axis": "along c", "isotope": "59Co", "quadrupole_coupling_size_MHz": 6.54, "highest_NQR_line_MHz": 1.4}, "Zn1": {"Vzz_1e21_V_per_m2": null}, "Zn2": {"Vzz_1e21_V_per_m2": -0.4, "asymmetry": 0.0, "isotope": "67Zn", "quadrupole_coupling_size_MHz": 1.19, "highest_NQR_line_MHz": 0.357}}}, "structure": {"cell": {"a": 3.695, "c": 15.022}, "sites": [["La", "2g", 0, 0, 0.115], ["La", "2g", 0, 0, 0.3732], ["Co", "1c", 0.5, 0.5, 0], ["Zn", "1d", 0.5, 0.5, 0.5], ["Zn", "2h", 0.5, 0.5, 0.2455]], "relaxed_in": "r²SCAN", "starting_structure": "a calculated one from the Alexandria database"}, "ground_state": {"method": "r²SCAN", "program": "dft", "energy_above_hull_meV_per_atom": 34, "magnetic_order": "ferromagnetic"}, "notes_on_the_results": {"notes": ["In 10²¹ V/m², Vzz comes out as −0.12 (asymmetry 0.00) at Zn1. That isn't given as a value, since it changes much with the k-points.", "By Löwdin's projections, Co's d orbitals hold 7.76 electrons, and dxy + dx²−y² − (dxz + dyz)/2 − dz² is −0.04, with z along the axis of Vzz. These counts move charge from anions to cations, so they compare only between sites with like neighbours, and to about 0.03 electron. A positive imbalance makes Vzz more positive, but uneven p orbitals, which aren't counted, often outweigh it.", "At La1, La2 and Zn2, a coarser mesh of k-points may change the gradient by up to a quarter, or by 0.04 × 10²¹ V/m² where it is small."]}, "run_times": {"this_property": ["r²SCAN single point with electric field gradients, 2 runs (8 atoms, spin-polarised): 57 s (864 k-points) and 2.2 min (1,936 k-points) on 16 vCPUs (AMD EPYC).", "r²SCAN single point (8 atoms, 484 k-points, spin-polarised): 1.9 min on 4 vCPUs (AMD EPYC).", "Together these used 57 vCPU-minutes."]}}